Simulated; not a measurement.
{"formula": "Rb2NaInCl6", "space_group": "Fm-3m", "property": "effective masses", "method": {"name": "r²SCAN+rVV10 without spin–orbit coupling or phonons, as the bare bands' conductivity masses, averaged over each edge's carriers at 300 K", "program": "The DFT code and BoltzTraP2 26.3.1", "known_error": "In our tests against HSE06 with spin–orbit coupling, r²SCAN's mean masses were 8% off for the electrons of 12 semiconductors and 13% off for the holes of nine, which were mostly too light."}, "notes": ["The distance to the next band is the least at one k-point, among the states within 0.1 eV of the edge.", "Spin–orbit coupling splits a degenerate valence top, and in our tests on nine cubic crystals made the holes' density-of-states mass 1.8 times lighter.", "The remaining notes are on the crystal's structure and ground state.", "The gap of a halide in r²SCAN+rVV10 is typically 25 to 35% too narrow, by our tests."], "structure": {"cell": {"a": 10.342}, "sites": [["Rb", "8c", 0.25, 0.25, 0.25], ["Na", "4a", 0, 0, 0], ["In", "4b", 0.5, 0.5, 0.5], ["Cl", "24e", 0.2578, 0, 0]], "relaxed_in": "r²SCAN+rVV10", "starting_structure": "a calculated one from the Materials Project"}, "values": {"electron_mass_mₑ": 0.47, "electron_density_of_states_mass_mₑ": 0.46, "effective_density_of_conduction_states_at_300_K_per_cm3": 7.9e+18, "conduction_bottom_at": "Γ", "distance_to_the_next_conduction_band_eV": 2.32, "hole_mass_mₑ": 2.2, "hole_density_of_states_mass_mₑ": 8.3, "effective_density_of_valence_states_at_300_K_per_cm3": 6e+20, "valence_top_at": "Γ", "distance_to_the_next_valence_band_eV": 0.0}, "ground_state": {"method": "r²SCAN+rVV10", "program": "dft", "energy_above_hull_meV_per_atom": 7, "magnetic_order": "none"}, "notes_on_the_results": {"notes": ["Three bands meet at the valence top, to within 5 meV.", "The remaining notes are on the crystal's structure and ground state.", "The crystal lies 7 meV per atom above another structure of this formula, one from Alexandria in space group P2_1/c."]}, "run_times": {"this_property": ["r²SCAN+rVV10 single point with band energies, 2 runs (10 atoms, 4×4×4 k-mesh): 7 s (bands at 16 k-points) and 8 s (bands at 17 k-points) on 4 vCPUs (AMD EPYC).", "r²SCAN+rVV10 single point with band energies, 4 runs (10 atoms, 4×4×4 k-mesh): from 6 s (bands at 84 k-points) to 14 s (bands at 320 k-points) on 16 vCPUs, summing to 39 s.", "BoltzTraP2, band interpolation and Boltzmann transport (10 atoms, 7 bands, 234 irreducible k-points): 10 s on 4 vCPUs (AMD EPYC).", "Together these used 12 vCPU-minutes."]}}